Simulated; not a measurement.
{"formula": "Ti4InSbN2", "space_group": "P-6m2", "property": "relaxed structure and formation energy", "method": {"name": "r²SCAN", "program": "dft", "known_error": "On compounds other than oxides and halides in our tests, it missed measured formation enthalpies by 0.06 eV per atom and volumes by 1.6% on average. Its competing phases and elements may have used any of our builds. Put on one zero, their energies agreed within 0.13 meV per atom in nine of ten, but about one magnetic run in fifty ended in another state."}, "notes": ["A learned potential took the relaxation's first steps, and DFT finished it. No distortion of lower symmetry was looked for, except any that an order of spins or orbitals brings, so the crystal may be unstable against one.", "The values with spin–orbit coupling rest on a further run, with no atom moved. All the others leave it out.", "The hull is built from a list of measured and predicted phases of these elements, in the same method. Most of those were relaxed by a learned potential and then loosely by DFT, which in a few left the potential's cell as it was.", "In our tests the cohesive energies of 22 transition metals missed by 0.4 eV per atom on average, and a compound carries its elements' errors in proportion.", "The states at the Fermi level are averaged over about 0.1 eV.", "A label such as Ti1 counts that element's sites, in the structure's order.", "Our list of phases has no other structure of this formula, so none was compared."], "structure": {"cell": {"a": 3.181, "c": 13.25}, "sites": [["Ti", "2g", 0, 0, 0.3361], ["Ti", "2h", "1/3", "2/3", 0.1795], ["In", "1a", 0, 0, 0], ["Sb", "1d", "1/3", "2/3", 0.5], ["N", "2i", "2/3", "1/3", 0.2563]], "relaxed_in": "r²SCAN", "before_relaxation": {"source": "a calculated one from the Open Quantum Materials Database", "space_group": "P-6m2", "cell": {"a": 3.19, "c": 13.258}, "sites": [["Ti", "2g", 0, 0, 0.3352], ["Ti", "2h", "1/3", "2/3", 0.1792], ["In", "1a", 0, 0, 0], ["Sb", "1d", "1/3", "2/3", 0.5], ["N", "2i", "2/3", "1/3", 0.2554]]}}, "values": {"formation_energy_eV_per_atom": -1.155, "energy_above_hull_meV_per_atom": 85, "cohesive_energy_eV_per_atom": 5.31, "band_gap_eV": 0.0, "states_at_fermi_level_per_eV_per_atom": 0.77, "unenhanced_sommerfeld_coefficient_mJ_per_K2_per_mol_of_atoms": 1.82, "density_g_per_cm3": 6.52, "volume_Å3_per_atom": 14.51, "magnetic_order": "none", "formation_energy_with_spin_orbit_eV_per_atom": -1.156, "band_gap_with_spin_orbit_eV": 0.0, "states_at_fermi_level_with_spin_orbit_per_eV_per_atom": 0.77, "dimensions_of_bonding": 3, "is_polar": false, "nearest_neighbours_Å": {"Ti–N": 2.1, "Ti–Sb": 2.84, "Ti–In": 3.0}, "neighbours": {"Ti1": "3 N at 2.12 Å, 9 Ti (3 at 2.77 and 6 at 3.18 Å) and 3 Sb at 2.84 Å", "Ti2": "3 N at 2.10 Å, 9 Ti (3 at 2.77 and 6 at 3.18 Å) and 3 In at 3.00 Å", "In": "6 Ti at 3.00 Å and 6 In at 3.18 Å [anticuboctahedron]", "Sb": "6 Ti at 2.84 Å and 6 Sb at 3.18 Å [anticuboctahedron]", "N": "6 Ti (3 at 2.10 and 3 at 2.12 Å) [NTi₆ octahedron, angles 82 to 98°]"}, "lowest_mixture_of_other_formulas": [{"formula": "InTi4N3", "space_group": "P6_3/mmc", "share_of_atoms": 0.5, "formation_energy_eV_per_atom": -1.591, "structure_is_by_analogy": true}, {"formula": "TiSb", "space_group": "P6_3/mmc", "share_of_atoms": 0.25, "formation_energy_eV_per_atom": -0.567, "structure_is_from": "the Materials Project"}, {"formula": "Ti2InN", "space_group": "P6_3/mmc", "share_of_atoms": 0.25, "formation_energy_eV_per_atom": -1.21, "structure_is_from": "the Materials Project"}], "energy_above_that_mixture_meV_per_atom": 85}, "notes_on_the_results": {"notes": ["Through its 3 N, each Ti shares edges with 3 Ti, and corners with 9 Ti (Ti–N–Ti 97 to 179°). That count leaves out In and Sb.", "The formation energy is relative to ω-Ti (lower in r²SCAN than its usual form), tetragonal In, rhombohedral Sb and N₂ molecules.", "Weak moments appear on a coarse mesh of k-points, but the finest leaves only a net 0.20 μB in its cell of 8 atoms, which counts as a trace."]}, "run_times": {"relaxation_and_ground_state": ["The learned potential PET-MAD, first guess at the structure, which DFT may not use (8 atoms): 13 s on 4 vCPUs (AMD EPYC).", "r²SCAN single point, 12 runs: from 11 s (8 atoms, 363 k-points, light settings) to 69 s (8 atoms, 1,024 k-points, spin-polarised) on 4 vCPUs (Intel Xeon), summing to 7.0 min.", "r²SCAN single point, 2 runs (16 atoms, 288 k-points, spin-polarised, light settings): 37 to 38 s each on 16 vCPUs (AMD EPYC).", "r²SCAN relaxation (8 atoms, 432 k-points, spin-polarised, 8 steps): 14 s on 16 vCPUs (AMD EPYC).", "r²SCAN single point with band energies (8 atoms, 432 k-points, bands at 164 k-points): 43 s on 4 vCPUs (Intel Xeon).", "r²SCAN single point with density of states (8 atoms, 243 k-points, 1,944-point k-mesh for the density of states): 27 s on 4 vCPUs (Intel Xeon).", "r²SCAN+SOC single point with density of states (8 atoms, 243 k-points, 1,944-point k-mesh for the density of states): 13 s on 16 vCPUs (AMD EPYC).", "Together these used 61 vCPU-minutes."]}}